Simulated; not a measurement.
{"series": "Ge on B in BP", "what_changes": "the dopant's concentration, and with it the shape of its ordered array", "about": "These values are gathered from the members' own records, and the series may have further members that aren't given here. A pair of members is compared in the methods that have both. The methods disagree on it if two put it in opposite orders, each by more than any stated margin, and it's otherwise too close to tell if one is within that margin. Signs are counted likewise. A percentage is null where the mean size is within the margin. Agreement between methods doesn't show that they're right.", "quantities": [{"quantity": "free electrons for each dopant, with holes negative", "methods_and_checks": ["Plane-wave PAW calculations in VASP 6.6.1 (our patched build) of ordered supercells with the undoped lattice, on r²SCAN's structures (with rVV10 in a layered host), with no spin–orbit coupling. Our own script unfolds their bands onto the host's."], "members": [{"member": "1.56% of the B sites (6.7×10²⁰ cm⁻³)", "HSE06": 1.0, "r²SCAN": 1.0, "TASK": 1.0, "LAK": 1.0}, {"member": "3.12% of the B sites (1.3×10²¹ cm⁻³)", "HSE06": 1.0, "r²SCAN": 1.0, "TASK": 1.0, "LAK": 1.0}, {"member": "6.25% of the B sites (2.7×10²¹ cm⁻³)", "note": "In HSE06, r²SCAN, TASK and LAK its effect on the Fermi level is uncertain.", "HSE06": 1.0, "r²SCAN": 1.0, "TASK": 1.0, "LAK": 1.0}], "agreement": {"margin": 0.15, "all methods": {"on_each_member's_sign": {"agree": 3, "disagree": 0}, "on_each_pair's_order": {"agree": 0, "disagree": 0, "too_close_to_tell": 3}}, "r²SCAN against HSE06": {"on_each_member's_sign": {"agree": 3, "disagree": 0}, "on_each_pair's_order": {"agree": 0, "disagree": 0, "too_close_to_tell": 3}, "mean_difference": 0.0, "mean_absolute_difference_as_percent_of_the_mean_size": 0.0, "mean_absolute_difference_in_changes_between_members_as_percent_of_their_mean_size": null}, "TASK against HSE06": {"on_each_member's_sign": {"agree": 3, "disagree": 0}, "on_each_pair's_order": {"agree": 0, "disagree": 0, "too_close_to_tell": 3}, "mean_difference": 0.0, "mean_absolute_difference_as_percent_of_the_mean_size": 0.0, "mean_absolute_difference_in_changes_between_members_as_percent_of_their_mean_size": null}, "LAK against HSE06": {"on_each_member's_sign": {"agree": 3, "disagree": 0}, "on_each_pair's_order": {"agree": 0, "disagree": 0, "too_close_to_tell": 3}, "mean_difference": 0.0, "mean_absolute_difference_as_percent_of_the_mean_size": 0.0, "mean_absolute_difference_in_changes_between_members_as_percent_of_their_mean_size": null}}}, {"quantity": "the change in the gap between the host's band edges, at the undoped lattice, in eV", "methods_and_checks": ["Plane-wave PAW calculations in VASP 6.6.1 (our patched build) of ordered supercells with the undoped lattice, on r²SCAN's structures (with rVV10 in a layered host), with no spin–orbit coupling. Our own script unfolds their bands onto the host's. None of these functionals has the carriers' dynamical screening, which narrows a real doped crystal's gap, and only the hybrid has part of their exchange. The gap's narrowing by carriers missed our check: for Si in β-Ga₂O₃ and Zn in GaAs, HSE06 gave only about 12% of that inferred from measurements, and the meta-GGAs about 5%. For 11 isovalent dopants in tetrahedral hosts and In₂O₃, HSE06's change of gap, with the lattice free, always had the measured sign, and a median error of 0.02 eV, or 18% (15 to 34% in the meta-GGAs). It missed our check on the differences between one host's dopants. The array's shape matters. For 147 dopants in two shapes of cell, scaled to one concentration, r²SCAN's change of gap differed by a median of 0.012 eV (28% of it), and for one in ten by over 0.04 eV, or more than its own size. The edges are the host's own, at Γ and at 0.82 of the way from Γ to X, and each is the mean of any states that the dopant splits, at one k-point of the cell. Its own states, a split-off one or another valley may lie further into the gap."], "members": [{"member": "1.56% of the B sites (6.7×10²⁰ cm⁻³)", "HSE06": -0.072, "r²SCAN": -0.052, "TASK": -0.058, "LAK": -0.057}, {"member": "3.12% of the B sites (1.3×10²¹ cm⁻³)", "HSE06": -0.122, "r²SCAN": -0.09, "TASK": -0.102, "LAK": -0.098}, {"member": "6.25% of the B sites (2.7×10²¹ cm⁻³)", "note": "In HSE06, r²SCAN, TASK and LAK its effect on the Fermi level is uncertain.", "HSE06": -0.249, "r²SCAN": -0.18, "TASK": -0.208, "LAK": -0.201}], "agreement": {"margin": 0.01, "all methods": {"on_each_member's_sign": {"agree": 3, "disagree": 0}, "on_each_pair's_order": {"agree": 3, "disagree": 0}}, "r²SCAN against HSE06": {"on_each_member's_sign": {"agree": 3, "disagree": 0}, "on_each_pair's_order": {"agree": 3, "disagree": 0}, "mean_difference": 0.0403, "mean_absolute_difference_as_percent_of_the_mean_size": 27.3, "mean_absolute_difference_in_changes_between_members_as_percent_of_their_mean_size": 27.7}, "TASK against HSE06": {"on_each_member's_sign": {"agree": 3, "disagree": 0}, "on_each_pair's_order": {"agree": 3, "disagree": 0}, "mean_difference": 0.025, "mean_absolute_difference_as_percent_of_the_mean_size": 16.9, "mean_absolute_difference_in_changes_between_members_as_percent_of_their_mean_size": 15.3}, "LAK against HSE06": {"on_each_member's_sign": {"agree": 3, "disagree": 0}, "on_each_pair's_order": {"agree": 3, "disagree": 0}, "mean_difference": 0.029, "mean_absolute_difference_as_percent_of_the_mean_size": 19.6, "mean_absolute_difference_in_changes_between_members_as_percent_of_their_mean_size": 18.6}}}, {"quantity": "the change in the gap once the lattice is free, in eV", "methods_and_checks": ["Plane-wave PAW calculations in VASP 6.6.1 (our patched build) of ordered supercells with the undoped lattice, on r²SCAN's structures (with rVV10 in a layered host), with no spin–orbit coupling. Our own script unfolds their bands onto the host's. None of these functionals has the carriers' dynamical screening, which narrows a real doped crystal's gap, and only the hybrid has part of their exchange. The gap's narrowing by carriers missed our check: for Si in β-Ga₂O₃ and Zn in GaAs, HSE06 gave only about 12% of that inferred from measurements, and the meta-GGAs about 5%. For 11 isovalent dopants in tetrahedral hosts and In₂O₃, HSE06's change of gap, with the lattice free, always had the measured sign, and a median error of 0.02 eV, or 18% (15 to 34% in the meta-GGAs). It missed our check on the differences between one host's dopants. The array's shape matters. For 147 dopants in two shapes of cell, scaled to one concentration, r²SCAN's change of gap differed by a median of 0.012 eV (28% of it), and for one in ten by over 0.04 eV, or more than its own size. The edges are the host's own, at Γ and at 0.82 of the way from Γ to X, and each is the mean of any states that the dopant splits, at one k-point of the cell. Its own states, a split-off one or another valley may lie further into the gap. To that is added the undoped host's change of gap, in r²SCAN, under the strain that would free the doped cell."], "members": [{"member": "1.56% of the B sites (6.7×10²⁰ cm⁻³)", "HSE06": -0.06, "r²SCAN": -0.04, "TASK": -0.046, "LAK": -0.045}, {"member": "3.12% of the B sites (1.3×10²¹ cm⁻³)", "HSE06": -0.097, "r²SCAN": -0.065, "TASK": -0.077, "LAK": -0.073}, {"member": "6.25% of the B sites (2.7×10²¹ cm⁻³)", "note": "In HSE06, r²SCAN, TASK and LAK its effect on the Fermi level is uncertain.", "HSE06": -0.199, "r²SCAN": -0.13, "TASK": -0.157, "LAK": -0.15}], "agreement": {"margin": 0.01, "all methods": {"on_each_member's_sign": {"agree": 3, "disagree": 0}, "on_each_pair's_order": {"agree": 3, "disagree": 0}}, "r²SCAN against HSE06": {"on_each_member's_sign": {"agree": 3, "disagree": 0}, "on_each_pair's_order": {"agree": 3, "disagree": 0}, "mean_difference": 0.0403, "mean_absolute_difference_as_percent_of_the_mean_size": 34.0, "mean_absolute_difference_in_changes_between_members_as_percent_of_their_mean_size": 35.3}, "TASK against HSE06": {"on_each_member's_sign": {"agree": 3, "disagree": 0}, "on_each_pair's_order": {"agree": 3, "disagree": 0}, "mean_difference": 0.0253, "mean_absolute_difference_as_percent_of_the_mean_size": 21.3, "mean_absolute_difference_in_changes_between_members_as_percent_of_their_mean_size": 20.1}, "LAK against HSE06": {"on_each_member's_sign": {"agree": 3, "disagree": 0}, "on_each_pair's_order": {"agree": 3, "disagree": 0}, "mean_difference": 0.0293, "mean_absolute_difference_as_percent_of_the_mean_size": 24.7, "mean_absolute_difference_in_changes_between_members_as_percent_of_their_mean_size": 24.5}}}, {"quantity": "the Fermi level's depth into the conduction band, in eV", "methods_and_checks": ["Plane-wave PAW calculations in VASP 6.6.1 (our patched build) of ordered supercells with the undoped lattice, on r²SCAN's structures (with rVV10 in a layered host), with no spin–orbit coupling. Our own script unfolds their bands onto the host's. The rise of the absorption edge, or of the Fermi level over the valence edge, missed our check: for 10 donors in oxides and GaN, HSE06's was always above the measured one, by a median of 0.24 eV, or 82%, and the meta-GGAs' by 0.23 to 0.29 eV. It had the right order in 39 of the 41 pairs of one lab's samples that differ by over 0.05 eV. Between two shapes of cell, for 120 donors and acceptors in r²SCAN, the dopant's effect on the Fermi level differed by a median of 0.006 eV (2% of its depth), and for one in ten by over 0.04 eV (9%). Its effect on the mass differed by under 4% of the mass for nine in ten."], "members": [{"member": "1.56% of the B sites (6.7×10²⁰ cm⁻³)", "HSE06": 0.18, "r²SCAN": 0.176, "TASK": 0.178, "LAK": 0.168}, {"member": "3.12% of the B sites (1.3×10²¹ cm⁻³)", "HSE06": 0.277, "r²SCAN": 0.279, "TASK": 0.288, "LAK": 0.269}, {"member": "6.25% of the B sites (2.7×10²¹ cm⁻³)", "note": "In HSE06, r²SCAN, TASK and LAK its effect on the Fermi level is uncertain.", "HSE06": 0.499, "r²SCAN": 0.481, "TASK": 0.516, "LAK": 0.478}], "agreement": {"margin": 0.03, "all methods": {"on_each_member's_sign": {"agree": 3, "disagree": 0}, "on_each_pair's_order": {"agree": 3, "disagree": 0}}, "r²SCAN against HSE06": {"on_each_member's_sign": {"agree": 3, "disagree": 0}, "on_each_pair's_order": {"agree": 3, "disagree": 0}, "mean_difference": -0.00667, "mean_absolute_difference_as_percent_of_the_mean_size": 2.5, "mean_absolute_difference_in_changes_between_members_as_percent_of_their_mean_size": 6.3}, "TASK against HSE06": {"on_each_member's_sign": {"agree": 3, "disagree": 0}, "on_each_pair's_order": {"agree": 3, "disagree": 0}, "mean_difference": 0.00867, "mean_absolute_difference_as_percent_of_the_mean_size": 3.1, "mean_absolute_difference_in_changes_between_members_as_percent_of_their_mean_size": 6.0}, "LAK against HSE06": {"on_each_member's_sign": {"agree": 3, "disagree": 0}, "on_each_pair's_order": {"agree": 3, "disagree": 0}, "mean_difference": -0.0137, "mean_absolute_difference_as_percent_of_the_mean_size": 4.3, "mean_absolute_difference_in_changes_between_members_as_percent_of_their_mean_size": 4.1}}}, {"quantity": "the electrons' optical mass, in free electron masses", "methods_and_checks": ["Plane-wave PAW calculations in VASP 6.6.1 (our patched build) of ordered supercells with the undoped lattice, on r²SCAN's structures (with rVV10 in a layered host), with no spin–orbit coupling. Our own script unfolds their bands onto the host's. The masses missed our check against measured plasma energies: for 10 pairs of host and dopant, HSE06's median error was 32%, and the meta-GGAs' 19 to 34%. In HSE06, Mo in In₂O₃ got no mass, and counts as a miss. P in Ge was within 1%, Sn in In₂O₃ about 10% too light, C in GaAs 45% too heavy, and Nb in SrTiO₃ 65% too light. Two labs' masses for Al in ZnO themselves differ by a factor of 1.8. Between two shapes of cell, for 120 donors and acceptors in r²SCAN, the dopant's effect on the Fermi level differed by a median of 0.006 eV (2% of its depth), and for one in ten by over 0.04 eV (9%). Its effect on the mass differed by under 4% of the mass for nine in ten."], "members": [{"member": "1.56% of the B sites (6.7×10²⁰ cm⁻³)", "HSE06": 0.365, "r²SCAN": 0.374, "TASK": 0.348, "LAK": 0.374}, {"member": "3.12% of the B sites (1.3×10²¹ cm⁻³)", "HSE06": 0.4, "r²SCAN": 0.41, "TASK": 0.382, "LAK": 0.412}, {"member": "6.25% of the B sites (2.7×10²¹ cm⁻³)", "note": "In HSE06, r²SCAN, TASK and LAK its effect on the Fermi level is uncertain.", "HSE06": 0.419, "r²SCAN": 0.437, "TASK": 0.41, "LAK": 0.444}], "agreement": {"margin": 0.03, "all methods": {"on_each_member's_sign": {"agree": 3, "disagree": 0}, "on_each_pair's_order": {"agree": 2, "disagree": 0, "too_close_to_tell": 1}}, "r²SCAN against HSE06": {"on_each_member's_sign": {"agree": 3, "disagree": 0}, "on_each_pair's_order": {"agree": 2, "disagree": 0, "too_close_to_tell": 1}, "mean_difference": 0.0123, "mean_absolute_difference_as_percent_of_the_mean_size": 3.1, "mean_absolute_difference_in_changes_between_members_as_percent_of_their_mean_size": 16.7}, "TASK against HSE06": {"on_each_member's_sign": {"agree": 3, "disagree": 0}, "on_each_pair's_order": {"agree": 2, "disagree": 0, "too_close_to_tell": 1}, "mean_difference": -0.0147, "mean_absolute_difference_as_percent_of_the_mean_size": 3.7, "mean_absolute_difference_in_changes_between_members_as_percent_of_their_mean_size": 16.7}, "LAK against HSE06": {"on_each_member's_sign": {"agree": 3, "disagree": 0}, "on_each_pair's_order": {"agree": 2, "disagree": 0, "too_close_to_tell": 1}, "mean_difference": 0.0153, "mean_absolute_difference_as_percent_of_the_mean_size": 3.9, "mean_absolute_difference_in_changes_between_members_as_percent_of_their_mean_size": 29.6}}}, {"quantity": "the electrons' optical mass over that of the undoped host's rigid bands with as many, less one, in %", "methods_and_checks": ["Plane-wave PAW calculations in VASP 6.6.1 (our patched build) of ordered supercells with the undoped lattice, on r²SCAN's structures (with rVV10 in a layered host), with no spin–orbit coupling. Our own script unfolds their bands onto the host's. Between two shapes of cell, for 120 donors and acceptors in r²SCAN, the dopant's effect on the Fermi level differed by a median of 0.006 eV (2% of its depth), and for one in ten by over 0.04 eV (9%). Its effect on the mass differed by under 4% of the mass for nine in ten."], "members": [{"member": "1.56% of the B sites (6.7×10²⁰ cm⁻³)", "HSE06": -1.0, "r²SCAN": 0.0, "TASK": -1.0, "LAK": 0.0}, {"member": "3.12% of the B sites (1.3×10²¹ cm⁻³)", "HSE06": -2.0, "r²SCAN": 0.0, "TASK": -1.0, "LAK": -1.0}, {"member": "6.25% of the B sites (2.7×10²¹ cm⁻³)", "note": "In HSE06, r²SCAN, TASK and LAK its effect on the Fermi level is uncertain.", "HSE06": -3.0, "r²SCAN": -1.0, "TASK": -2.0, "LAK": -2.0}], "agreement": {"margin": 8.0, "all methods": {"on_each_member's_sign": {"agree": 0, "disagree": 0, "too_close_to_tell": 3}, "on_each_pair's_order": {"agree": 0, "disagree": 0, "too_close_to_tell": 3}}, "r²SCAN against HSE06": {"on_each_member's_sign": {"agree": 0, "disagree": 0, "too_close_to_tell": 3}, "on_each_pair's_order": {"agree": 0, "disagree": 0, "too_close_to_tell": 3}, "mean_difference": 1.67, "mean_absolute_difference_as_percent_of_the_mean_size": null, "mean_absolute_difference_in_changes_between_members_as_percent_of_their_mean_size": null}, "TASK against HSE06": {"on_each_member's_sign": {"agree": 0, "disagree": 0, "too_close_to_tell": 3}, "on_each_pair's_order": {"agree": 0, "disagree": 0, "too_close_to_tell": 3}, "mean_difference": 0.667, "mean_absolute_difference_as_percent_of_the_mean_size": null, "mean_absolute_difference_in_changes_between_members_as_percent_of_their_mean_size": null}, "LAK against HSE06": {"on_each_member's_sign": {"agree": 0, "disagree": 0, "too_close_to_tell": 3}, "on_each_pair's_order": {"agree": 0, "disagree": 0, "too_close_to_tell": 3}, "mean_difference": 1.0, "mean_absolute_difference_as_percent_of_the_mean_size": null, "mean_absolute_difference_in_changes_between_members_as_percent_of_their_mean_size": null}}}, {"quantity": "the lattice's mean linear strain over the dopants' density, in Å³", "methods_and_checks": ["r²SCAN in VASP 6.6.1 (our patched build): the stress of an ordered supercell, relaxed at the undoped lattice, over the host's stiffness. Against measured lattices, for 17 dopants in Si, Ge, diamond, GaAs, GaSb and two oxides, the median error in the strain over the dopants' density was 0.25 Å³, or 9%, with every sign right, which passed our check. In those oxides, Nb's in SrTiO₃ was 1% too large, and Sn's in In₂O₃ 37% too small. It has no layered host."], "members": [{"member": "1.56% of the B sites (6.7×10²⁰ cm⁻³)", "r²SCAN": 4.5}, {"member": "3.12% of the B sites (1.3×10²¹ cm⁻³)", "r²SCAN": 4.53}, {"member": "6.25% of the B sites (2.7×10²¹ cm⁻³)", "note": "In HSE06, r²SCAN, TASK and LAK its effect on the Fermi level is uncertain.", "r²SCAN": 4.55}]}]}